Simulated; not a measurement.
{"formula": "Ba2Ti3Ta4O18", "space_group": "P2_1/c", "property": "refractive index and optical absorption", "method": {"name": "r²SCAN by independent particles, moved to HSE06's gap, without excitons, local fields, phonons or spin–orbit coupling", "program": "dft", "known_error": "In our tests on 54 crystals with direct gaps over 1.2 eV, it missed the refractive index measured below the gap by 3% on average, while Abbe numbers were about a quarter too high, and absorption near the edge was often only half the measured."}, "notes": ["The onsets share the error of HSE06's gap. In our tests on 35 oxides of early transition metals to which it gave over 4 eV, HSE06's gap was always wider than the measured one, mostly an edge of absorption, by 1.0 eV on average.", "Coordinates of k are in the reciprocal axes of the conventional cell.", "The remaining notes are on the crystal's structure and ground state.", "In a wide-gap oxide of Ti, V, Nb, Ta, Mo or W, the gap in r²SCAN is typically 0 to 15% below the measured edge of absorption, by our tests."], "structure": {"cell": {"a": 10.053, "b": 9.989, "c": 7.333, "beta": 111.37}, "sites": [["Ba", "4e", 0.2008, 0.0865, 0.6406], ["Ti", "2a", 0, 0, 0], ["Ti", "4e", 0.376, 0.0142, 0.2842], ["Ta", "4e", 0.1044, 0.7474, 0.7479], ["Ta", "4e", 0.4868, 0.7303, 0.4909], ["O", "4e", 0.0171, 0.5892, 0.2715], ["O", "4e", 0.0696, 0.1605, 0.9225], ["O", "4e", 0.0996, 0.6692, 0.9782], ["O", "4e", 0.1924, 0.5701, 0.6728], ["O", "4e", 0.2985, 0.675, 0.3432], ["O", "4e", 0.3231, 0.1709, 0.3652], ["O", "4e", 0.4052, 0.0896, 0.0635], ["O", "4e", 0.4191, 0.5847, 0.034], ["O", "4e", 0.4913, 0.6633, 0.7421]], "relaxed_in": "r²SCAN", "starting_structure": "a guess, made by putting other elements into another crystal's structure, and relaxing or resizing it with learned potentials"}, "values": {"refractive_index_at_long_wavelengths": 2.13, "electronic_permittivity": 4.55, "refractive_index_at_589_nm": 2.19, "refractive_index_at_589_nm_by_polarisation": {"perpendicular to the bc plane": 2.16, "along c": 2.19, "along b": 2.22}, "birefringence_at_long_wavelengths": 0.052, "birefringence_at_589_nm": 0.056, "abbe_number": 28, "onset_of_direct_absorption_at_1_per_μm_eV": 4.78, "onset_above_band_gap_eV": 0.22, "onset_of_direct_absorption_at_10_per_μm_eV": 5.06, "direct_absorption_at_589_nm_per_μm": 0, "efficiency_of_an_ideal_solar_cell_0.5_μm_thick_by_direct_absorption_percent": 0.0}, "ground_state": {"method": "r²SCAN", "program": "dft", "energy_above_hull_meV_per_atom": 1, "magnetic_order": "none"}, "notes_on_the_results": {"notes": ["Every transition is moved up by 1.15 eV, which makes the least direct gap 4.63 eV, as in HSE06. The band gap in HSE06 is 4.56 eV, and without phonons nothing is absorbed between the two.", "The transition across r²SCAN's least direct gap, at the zone-boundary point k = (0.5, 0, 0), is weak: its Kane energy 2|p|²/m is 0.07 eV, as a mean over polarisations. That is summed over the 2 transitions within about 0.03 eV of the lowest. The first transition at that point whose mean Kane energy is 1 eV or more lies 0.86 eV higher.", "Some polarisation reaches 1 per μm at 4.70 eV, and at 4.80 eV all of them do, a spread of 0.10 eV. The first polarisation lies along b and the last at 24° from a, 90° apart.", "Up to 12 eV, the mean ε₂, smoothed by 0.1 eV, has peaks of 5.5 at 5.9 eV and 5.8 at 6.8 eV."]}, "run_times": {"this_property": ["HSE06 single point with band energies (54 atoms, 12 k-points, bands at 6 k-points): 80 s on 32 vCPUs (Intel Xeon).", "r²SCAN single point with independent-particle optics (54 atoms, 24 k-points, 457 bands, k·p interpolation between the k-points): 3.2 min on 16 vCPUs (Intel Xeon).", "r²SCAN single point with independent-particle optics (54 atoms, 24 k-points, 1 k-point for the optics, 172 empty bands): 60 s on 16 vCPUs (Intel Xeon).", "Together these used 1.8 vCPU-hours."]}}